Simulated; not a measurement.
{"formula": "Ba3SrBi2S", "space_group": "Immm", "property": "phonon spectrum", "method": {"name": "harmonic phonons by finite displacements in r²SCAN+rVV10", "program": "Our DFT code for the forces and phonopy 4.13 for the interpolation, with our own scripts for the force constants and sums", "known_error": "In our tests of r²SCAN, 11 of 136 crystals with a measured structure had an imaginary mode, and in 7 crystals whose lowest mode was at 20i to 73i cm⁻¹, VASP's lay within 9 cm⁻¹ of it."}, "notes": ["The force constants are from frozen waves at 5 distinct wavevectors, on a superlattice that is at least 11 Å across.", "The LO–TO splitting is from Born charges and ε∞ found by perturbation theory in our DFT code with r²SCAN.", "The optical frequencies at Γ are without the shift of the longitudinal modes.", "The zone's boundary is listed only where a wave doubles the cell.", "The dispersion's lines are in the reciprocal axes of the conventional cell, and run from Γ up to the wave that doubles the primitive cell. A point with * is interpolated, which is least sure for the lowest branches, and can make a real mode imaginary. At ζ = 0 the longitudinal modes have their shift for that direction.", "A negative frequency is an imaginary one.", "Wavevectors q are in the reciprocal axes of the conventional cell.", "The vibrations are calculated without spin–orbit coupling, which can shift them with such heavy atoms.", "The remaining notes are on the crystal's structure and ground state.", "The ground state's two gaps alone don't show whether spin–orbit coupling has inverted the bands.", "Without spin–orbit coupling, the gap in r²SCAN+rVV10 of a compound of Pb, Bi or Po can be far wider than the real one, as it is in PbTe and Bi₂Te₃.", "With spin–orbit coupling a gap in r²SCAN+rVV10 is usually too narrow, unless the bands are inverted, so it needn't be nearer the real one than the gap without."], "caution": "Some of these results are doubtful; see the notes after them.", "values": {"has_imaginary_modes": true, "most_imaginary_frequency_cm-1": -32, "most_imaginary_at": "q = (1/2, 1/2, 0)", "highest_frequency_cm-1": 318, "optical_frequencies_at_gamma_cm-1": [10, 16, 30, 41, 43, 45, 46, 47, 64, 74, 79, 88, 89, 98, 106, 132, 302, 305], "highest_longitudinal_frequency_at_gamma_cm-1": 317, "frequencies_at_zone_boundary_cm-1": {"q = (1/2, 1/2, 0)": [-32, -31, 8, 15, 36, 37, 52, 52, 55, 60, 61, 64, 71, 91, 96, 102, 140, 150, 203, 290, 314], "q = (0, 0, 1)": [16, 16, 18, 22, 31, 37, 37, 41, 45, 47, 57, 60, 64, 68, 88, 90, 107, 117, 153, 302, 305], "q = (1/2, 0, 1/2)": [18, 28, 32, 33, 35, 35, 46, 53, 56, 56, 58, 60, 79, 81, 87, 92, 101, 134, 194, 291, 307], "q = (0, 1/2, 1/2)": [18, 30, 32, 34, 35, 39, 47, 49, 49, 51, 65, 67, 77, 82, 90, 97, 99, 137, 164, 305, 317]}, "dispersion_cm-1": {"(ζ, 0, 0)": {"ζ = 0": [0, 0, 0, 10, 30, 34, 41, 43, 45, 46, 47, 74, 79, 83, 88, 97, 98, 106, 132, 305, 312], "ζ = 1/4*": [17, 22, 25, 28, 31, 39, 42, 43, 49, 50, 54, 69, 79, 84, 88, 96, 103, 132, 146, 304, 306], "ζ = 1/2*": [15, 28, 32, 34, 34, 38, 45, 51, 55, 58, 58, 60, 79, 82, 86, 93, 100, 134, 195, 291, 307], "ζ = 3/4*": [-13, 22, 28, 32, 36, 39, 40, 47, 50, 53, 59, 60, 74, 77, 85, 99, 108, 140, 146, 301, 306], "ζ = 1": [16, 16, 18, 22, 31, 37, 37, 41, 45, 47, 57, 60, 64, 68, 88, 90, 107, 117, 153, 302, 305]}, "(0, ζ, 0)": {"ζ = 0": [0, 0, 0, 16, 30, 32, 41, 45, 46, 47, 64, 70, 74, 79, 89, 98, 99, 106, 132, 302, 317], "ζ = 1/4*": [18, 22, 24, 24, 33, 39, 41, 43, 47, 55, 65, 71, 78, 83, 89, 96, 102, 131, 133, 303, 318], "ζ = 1/2*": [16, 29, 32, 35, 38, 38, 40, 47, 50, 57, 65, 67, 78, 82, 90, 94, 101, 137, 164, 305, 317], "ζ = 3/4*": [-4, 26, 26, 34, 38, 38, 43, 46, 46, 58, 59, 65, 65, 76, 90, 99, 110, 130, 142, 303, 313], "ζ = 1": [16, 16, 18, 22, 31, 37, 37, 41, 45, 47, 57, 60, 64, 68, 88, 90, 107, 117, 153, 302, 305]}, "(0, 0, ζ)": {"ζ = 0": [0, 0, 0, 10, 16, 30, 41, 43, 45, 46, 47, 64, 74, 88, 89, 96, 98, 107, 158, 302, 305], "ζ = 1/4*": [7, 7, 11, 16, 16, 30, 40, 43, 44, 47, 47, 64, 72, 88, 89, 90, 102, 108, 157, 302, 305], "ζ = 1/2*": [12, 12, 14, 18, 30, 31, 39, 41, 43, 46, 47, 64, 69, 82, 88, 90, 105, 112, 156, 302, 305], "ζ = 3/4*": [14, 15, 17, 21, 30, 37, 38, 42, 46, 46, 47, 64, 65, 74, 88, 90, 106, 115, 154, 302, 305], "ζ = 1": [16, 16, 18, 22, 31, 37, 37, 41, 45, 47, 57, 60, 64, 68, 88, 90, 107, 117, 153, 302, 305]}}, "density_of_states": {"bin_width_cm-1": 20, "percent_of_modes": [5, 20, 23, 11, 13, 5, 6, 2, 1, 1, 0, 0, 0, 0, 2, 7], "percent_imaginary": 4.1}, "mean_frequency_cm-1": null, "zero_point_energy_meV_per_atom": null, "vibrational_entropy_J_per_K_mol_atoms": null, "isochoric_heat_capacity_J_per_K_mol_atoms": null}, "structure": {"cell": {"a": 5.567, "b": 5.757, "c": 18.362}, "sites": [["Ba", "2a", 0, 0, 0], ["Ba", "4j", 0.5, 0, 0.324], ["Sr", "2c", 0.5, 0.5, 0], ["Bi", "4j", 0.5, 0, 0.1323], ["S", "2d", 0.5, 0, 0.5]], "relaxed_in": "r²SCAN+rVV10", "starting_structure": "a calculated one from the Alexandria database"}, "ground_state": {"method": "r²SCAN+rVV10", "program": "our DFT code", "energy_above_hull_meV_per_atom": 79, "magnetic_order": "none"}, "notes_on_the_results": {"notes": ["There are imaginary modes at 1 of the 5 wavevectors that were calculated. The lowest calculated mode is 32i cm⁻¹ at q = (1/2, 1/2, 0). It has 49% of its kinetic energy on Ba and 49% on Sr. Sr moves furthest. So the crystal would distort at 0 K, unless zero-point motion prevents it. Heat can make such a structure stable, which harmonic phonons can't show.", "The sums over the modes don't count as values, since they need every mode to be real. With every imaginary mode, which is 4.1% of all, taken as a real one of the same size, the sums over the zone give a mean frequency of 89 cm⁻¹, a zero-point energy of 16.5 meV per atom, and at 298 K an entropy of 54.8 and a heat capacity of 24.3 J/(K·mol of atoms). The lowest gap in the spectrum runs from 203 to 290 cm⁻¹."]}, "run_times": {"this_property": ["Our DFT code, r²SCAN+rVV10 single point (7 atoms, 192 k-points): 21 s on 4 vCPUs (AMD EPYC).", "Our DFT code, r²SCAN+rVV10 single point, 39 runs: from 10 s (7 atoms, 192 k-points) to 37 s (14 atoms, 96 k-points) on 16 vCPUs (AMD EPYC), summing to 14 min.", "Our DFT code, r²SCAN DFPT permittivity and Born charges with their ground state (7 atoms, 72 k-points, further k-points of its own for the field's response): 46 s on 16 vCPUs (AMD EPYC).", "phonopy, phonon spectrum and thermal properties from given force constants (7 atoms): 2 s on 4 vCPUs (AMD EPYC).", "phonopy, phonon density of states from given force constants (7 atoms): 2 s on 4 vCPUs (AMD EPYC).", "phonopy, phonon dispersion from given force constants (7 atoms): 2 s on 4 vCPUs (AMD EPYC).", "Together these used 4.1 vCPU-hours."]}}